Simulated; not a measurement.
{"material": "amorphous SiO₂/largely crystalline HfO₂ with an oxide layer of Ca", "family": "dipole layers between amorphous silica and largely crystalline hafnia", "design": {"dopant": "Ca", "codopant": null, "share": 50}, "added_cations_1e14_per_cm2": {"Ca": 7.26}, "method": "Learned potentials made this structure. NEP89 quenched the two films, and PET-MAD relaxed them, and then, with every mass set to 25 u, melted the middle of the stack at 5000 K, held it at 3200 K for 4.5 ps, cooled it to 1400 K in 9 ps and then to 100 K, and relaxed it. r²SCAN at 500 eV (PAW, Γ point, dipole correction) then relaxed it for up to 12 steps, towards 0.12 eV/Å. Atoms tagged 0 stayed where the potentials put them, and those tagged 2 moved as one body. The undoped stacks' and crystalline oxides' values were calculated beforehand in the DFT code, with the same PAW files. A threshold shift is the vacuum step of a blank, which is the same stack with a layer of HfO₂, less this stack's.", "check_against_measurements": "This method missed its check: for six elements, differences between mean shifts were 0.32 V off, where 0.25 was allowed and predicting no change gives 0.44. That supports a large change's direction, and not its size. The other quantities are unchecked. No measured shift was compared for Ca.", "limits": "There is no silicon channel, gate metal or fixed charge, and the layer was put at the interface by hand. The potentials have no explicit long-range electrostatics. PET-MAD's energies favour large dipoles more than r²SCAN's do, so it probably exaggerates differences between layers. The slab's free faces can set its gap. The melt's height is fixed by an assumed volume for each oxide, which the added thickness mostly repeats.", "note": "This is one small glass. Its step scatters from glass to glass by 0.6 to 1.2 V, depending on the layer, so only the mean of many is a prediction. A state's shares are as the DFT code divides it among the atoms, and another division would give other shares.", "zero_of_the_shifts": "The blank only adds HfO₂ to HfO₂, which should shift nothing, yet its vacuum step lies 0.26 ± 0.05 V from that of the stack with no layer, for an unknown cause. So the zero of these shifts is unsure by about that much, and those from the blank were mostly more negative than the measured ones.", "threshold_shift_of_all_cells_V": {"mean": -0.842, "standard_error": 0.079, "cells": 128, "mean_from_the_stack_with_no_layer": -0.578}, "r2SCAN": {"vacuum_step_hafnia_less_silica_eV": -0.887, "slab_gap_eV": 4.061, "highest_filled_state_shares": {"O": 0.95, "Si": 0.0, "Hf": 0.05, "Ca": 0.0}, "lowest_empty_state_shares": {"O": 0.57, "Si": 0.04, "Hf": 0.23, "Ca": 0.16}, "threshold_shift_V": -0.683, "largest_force_left_eV_per_angstrom": 0.09, "dopants": {"Ca": {"effective_coordination_number": 4.08, "oxygen_bond_angstrom": 2.287, "share_of_its_oxygens_on_Si": 0.77, "share_of_its_oxygens_on_Hf": 0.27}}, "Si_O_Si_bridges": 40, "oxygens_on_one_Si": 16, "O_O_bonds": 0}, "structure_from_the_learned_potentials": {"cell_angstrom": [10.5, 10.5, 29.0], "elements": "O Si Si O O Si Si O O Si O O O O O O Si Si O O O O O Si O O O O O Si O O Si Si Si O O O O O Si O Si O O Si O Si O O O O O O Si Si Si O Si O Si O O O O O Si Si Si O O O O O O O Hf O O Hf Hf O Hf O Hf O O Hf O O O Hf O O Hf O Hf O O Hf O O O O Hf O O O Hf Hf O O O Hf O Hf O Hf O O O Hf O Hf O Hf O O O Hf O O Hf O O Hf O Hf O O O Hf O O Ca O Ca Ca Ca O O O O O Ca Ca Ca O O Ca", "tags": "0111011010010010000011001111000001011000110100110100011000110100110110001221211212112121121222211112112222122112222121112112211212111221221121221111111111111111", "positions_angstrom": [[3.617, 1.126, 7.548], [0.064, 0.459, 11.914], [9.285, 7.779, 15.11], [7.563, 0.881, 10.094], [2.63, 7.328, 5.721], [6.778, 4.532, 11.141], [2.972, 1.685, 11.584], [6.095, 4.151, 5.958], [5.736, 5.768, 10.73], [1.507, 3.139, 6.344], [9.418, 0.23, 6.175], [2.22, 8.271, 10.222], [2.141, 4.634, 6.105], [0.182, 6.115, 6.167], [6.199, 3.166, 10.368], [10.441, 2.784, 6.012], [6.279, 2.517, 6.149], [1.749, 6.162, 6.497], [7.219, 9.412, 7.027], [8.988, 1.961, 8.098], [1.65, 0.802, 12.156], [9.615, 0.983, 13.106], [2.459, 2.173, 5.447], [8.832, 9.543, 7.128], [6.962, 9.791, 12.3], [5.206, 8.172, 11.343], [7.814, 7.549, 10.945], [1.591, 7.469, 12.924], [9.32, 8.074, 6.732], [2.61, 7.685, 8.817], [4.846, 8.746, 6.488], [6.202, 2.205, 7.748], [6.778, 5.261, 6.949], [6.803, 8.21, 12.159], [9.443, 6.507, 7.103], [10.106, 1.125, 10.49], [8.999, 6.348, 15.787], [1.699, 2.822, 7.939], [9.465, 6.393, 8.735], [7.808, 2.2, 5.697], [0.115, 7.784, 12.398], [4.192, 0.677, 11.969], [3.26, 8.761, 6.265], [10.268, 6.681, 11.214], [5.09, 1.649, 5.432], [9.194, 1.832, 6.473], [2.91, 1.459, 9.936], [1.662, 7.838, 16.194], [9.324, 9.931, 8.626], [8.247, 5.003, 10.6], [3.969, 6.852, 9.131], [2.619, 8.9, 7.742], [6.53, 4.688, 8.449], [0.063, 9.327, 11.843], [2.481, 4.838, 15.13], [3.077, 2.262, 8.575], [6.088, 8.315, 7.394], [6.265, 6.781, 6.904], [8.929, 6.454, 10.322], [2.905, 3.215, 11.913], [3.602, 1.123, 5.917], [3.747, 5.175, 14.216], [8.343, 5.433, 6.604], [1.749, 6.509, 8.105], [9.396, 7.654, 13.482], [6.513, 7.351, 13.476], [5.746, 3.326, 8.826], [8.967, 0.869, 9.341], [5.259, 7.172, 10.041], [5.972, 8.356, 9.027], [3.092, 10.142, 5.414], [4.138, 3.494, 8.675], [0.316, 8.301, 15.46], [0.368, 7.893, 21.562], [0.417, 9.644, 23.517], [6.912, 0.862, 17.9], [1.783, 9.642, 22.042], [4.263, 6.105, 19.848], [4.347, 9.921, 19.225], [7.032, 2.635, 22.06], [10.443, 7.758, 19.524], [5.62, 0.89, 21.572], [8.087, 2.645, 17.817], [3.912, 4.52, 17.97], [9.624, 4.386, 23.152], [9.48, 2.508, 19.349], [8.476, 9.64, 23.582], [10.408, 4.386, 19.49], [1.295, 4.53, 18.049], [8.143, 4.385, 21.774], [6.74, 2.681, 19.964], [7.032, 6.136, 22.06], [3.218, 9.64, 23.576], [8.478, 6.14, 23.582], [1.783, 2.641, 22.039], [6.808, 9.624, 19.952], [5.402, 7.873, 19.416], [9.469, 6.083, 19.904], [8.315, 9.021, 15.576], [7.035, 9.637, 22.056], [1.868, 0.926, 17.864], [2.48, 3.464, 16.021], [5.662, 2.636, 23.533], [5.616, 4.385, 21.574], [1.782, 6.142, 22.042], [2.898, 7.892, 21.758], [6.558, 8.277, 17.807], [8.146, 7.887, 21.769], [9.622, 7.888, 23.152], [5.429, 4.354, 19.368], [6.715, 6.159, 19.554], [5.618, 7.881, 21.573], [8.476, 2.635, 23.586], [9.624, 0.889, 23.151], [5.662, 6.134, 23.533], [2.726, 9.564, 18.162], [0.366, 4.391, 21.561], [5.656, 0.959, 19.491], [8.748, 2.51, 15.971], [1.553, 9.602, 19.824], [0.419, 2.641, 23.518], [2.593, 2.909, 18.001], [4.295, 2.362, 19.044], [4.365, 4.389, 23.154], [5.661, 9.638, 23.523], [2.801, 6.116, 18.434], [1.504, 6.246, 19.953], [2.9, 0.89, 21.756], [9.583, 0.452, 17.666], [4.365, 7.888, 23.154], [3.878, 7.793, 18.057], [9.033, 7.785, 18.044], [0.235, 0.835, 19.354], [2.896, 4.394, 21.758], [0.418, 6.14, 23.519], [8.129, 9.586, 18.286], [0.371, 0.895, 21.56], [4.366, 0.888, 23.153], [6.663, 4.102, 17.807], [1.496, 2.639, 19.838], [8.149, 0.888, 21.766], [7.728, 6.124, 17.625], [3.219, 2.641, 23.569], [3.219, 6.143, 23.574], [5.616, 10.388, 10.4], [2.703, 9.064, 16.093], [9.611, 0.503, 15.378], [5.95, 5.244, 14.285], [6.088, 8.265, 15.582], [6.381, 6.214, 16.224], [6.883, 4.001, 12.639], [1.136, 4.808, 14.242], [9.115, 4.541, 17.818], [1.322, 7.851, 17.851], [10.076, 4.35, 15.742], [2.249, 5.254, 12.336], [2.81, 9.167, 12.069], [9.508, 9.631, 19.801], [2.264, 6.291, 16.129], [7.564, 1.544, 12.281]]}, "structure_after_r2SCAN": {"cell_angstrom": [10.5, 10.5, 29.0], "elements": "O Si Si O O Si Si O O Si O O O O O O Si Si O O O O O Si O O O O O Si O O Si Si Si O O O O O Si O Si O O Si O Si O O O O O O Si Si Si O Si O Si O O O O O Si Si Si O O O O O O O Hf O O Hf Hf O Hf O Hf O O Hf O O O Hf O O Hf O Hf O O Hf O O O O Hf O O O Hf Hf O O O Hf O Hf O Hf O O O Hf O Hf O Hf O O O Hf O O Hf O O Hf O Hf O O O Hf O O Ca O Ca Ca Ca O O O O O Ca Ca Ca O O Ca", "tags": "0111011010010010000011001111000001011000110100110100011000110100110110001221211212112121121222211112112222122112222121112112211212111221221121221111111111111111", "positions_angstrom": [[3.617, 1.126, 7.548], [0.162, 0.518, 11.84], [9.541, 7.938, 15.058], [7.658, 0.93, 10.139], [2.63, 7.328, 5.721], [6.796, 4.542, 11.132], [3.058, 1.72, 11.573], [6.095, 4.151, 5.958], [5.743, 5.772, 10.725], [1.507, 3.139, 6.344], [9.418, 0.23, 6.175], [2.254, 8.285, 10.222], [2.141, 4.634, 6.105], [0.182, 6.115, 6.167], [6.214, 3.175, 10.362], [10.441, 2.784, 6.012], [6.279, 2.517, 6.149], [1.749, 6.162, 6.497], [7.219, 9.412, 7.027], [8.988, 1.961, 8.098], [1.732, 0.868, 12.168], [9.68, 1.041, 13.001], [2.459, 2.173, 5.447], [8.832, 9.543, 7.128], [6.977, 9.834, 12.255], [5.232, 8.184, 11.344], [7.824, 7.587, 10.909], [1.678, 7.504, 12.849], [9.32, 8.074, 6.732], [2.61, 7.685, 8.817], [4.846, 8.746, 6.488], [6.202, 2.205, 7.748], [6.778, 5.261, 6.949], [6.841, 8.253, 12.132], [9.443, 6.507, 7.103], [10.248, 1.159, 10.394], [9.245, 6.484, 15.674], [1.699, 2.822, 7.939], [9.465, 6.393, 8.735], [7.808, 2.2, 5.697], [0.216, 7.86, 12.314], [4.277, 0.705, 11.923], [3.26, 8.761, 6.265], [10.285, 6.743, 11.182], [5.09, 1.649, 5.432], [9.194, 1.832, 6.473], [2.918, 1.468, 9.934], [1.989, 7.942, 16.034], [9.324, 9.931, 8.626], [8.262, 5.037, 10.607], [3.969, 6.852, 9.131], [2.619, 8.9, 7.742], [6.53, 4.688, 8.449], [0.192, 9.394, 11.746], [2.794, 4.938, 14.974], [3.077, 2.262, 8.575], [6.088, 8.315, 7.394], [6.265, 6.781, 6.904], [8.943, 6.487, 10.315], [3.026, 3.253, 11.875], [3.602, 1.123, 5.917], [3.987, 5.333, 13.985], [8.343, 5.433, 6.604], [1.749, 6.509, 8.105], [9.526, 7.829, 13.431], [6.632, 7.415, 13.466], [5.746, 3.326, 8.826], [9.033, 0.884, 9.34], [5.259, 7.179, 10.046], [5.972, 8.356, 9.027], [3.092, 10.142, 5.414], [4.138, 3.494, 8.675], [0.602, 8.397, 15.363], [0.831, 8.021, 21.405], [0.879, 9.772, 23.36], [7.326, 0.978, 17.747], [2.245, 9.77, 21.885], [4.673, 6.254, 19.691], [4.775, 10.05, 19.011], [7.494, 2.764, 21.904], [10.865, 7.878, 19.39], [6.083, 1.018, 21.415], [8.483, 2.785, 17.752], [4.326, 4.645, 17.848], [10.086, 4.515, 22.996], [9.928, 2.636, 19.229], [8.938, 9.768, 23.426], [10.844, 4.529, 19.347], [1.717, 4.651, 17.887], [8.605, 4.514, 21.617], [7.195, 2.798, 19.791], [7.494, 6.265, 21.903], [3.681, 9.768, 23.42], [8.94, 6.268, 23.425], [2.245, 2.77, 21.883], [7.239, 9.754, 19.797], [5.803, 8.011, 19.281], [9.904, 6.214, 19.813], [8.605, 9.18, 15.58], [7.497, 9.766, 21.899], [2.3, 1.05, 17.696], [2.954, 3.588, 15.872], [6.124, 2.764, 23.376], [6.078, 4.513, 21.417], [2.244, 6.27, 21.885], [3.36, 8.021, 21.601], [6.993, 8.352, 17.707], [8.608, 8.016, 21.612], [10.084, 8.017, 22.995], [5.836, 4.476, 19.236], [7.131, 6.282, 19.452], [6.08, 8.009, 21.417], [8.939, 2.764, 23.429], [10.086, 1.017, 22.994], [6.125, 6.262, 23.376], [3.131, 9.688, 17.978], [0.828, 4.519, 21.404], [6.08, 1.077, 19.339], [9.067, 2.661, 15.869], [2.007, 9.721, 19.656], [0.881, 2.77, 23.361], [3.024, 3.034, 17.852], [4.729, 2.492, 18.91], [4.827, 4.518, 22.998], [6.123, 9.766, 23.366], [3.22, 6.247, 18.267], [1.938, 6.371, 19.792], [3.362, 1.018, 21.599], [10.001, 0.608, 17.528], [4.827, 8.017, 22.998], [4.305, 7.923, 17.861], [9.455, 7.887, 17.926], [0.675, 0.967, 19.199], [3.358, 4.522, 21.602], [0.88, 6.268, 23.362], [8.565, 9.7, 18.131], [0.833, 1.024, 21.404], [4.828, 1.017, 22.996], [7.058, 4.238, 17.675], [1.945, 2.768, 19.684], [8.611, 1.016, 21.609], [8.066, 6.26, 17.514], [3.682, 2.769, 23.412], [3.682, 6.271, 23.417], [5.707, 10.422, 10.364], [3.049, 9.148, 15.888], [9.894, 0.674, 15.266], [6.169, 5.316, 14.291], [6.286, 8.374, 15.567], [6.638, 6.332, 16.179], [6.934, 4.0, 12.621], [1.416, 4.84, 14.146], [9.505, 4.684, 17.725], [1.728, 7.97, 17.696], [10.33, 4.506, 15.611], [2.43, 5.325, 12.21], [2.902, 9.212, 12.062], [9.949, 9.768, 19.643], [2.576, 6.391, 15.955], [7.592, 1.592, 12.309]]}, "run_times": ["melt and quench of 2 cells with the learned potential PET-MAD, 64 runs (160 atoms): 2,224 to 5,007 s each on 4 vCPUs (AMD EPYC, Intel Xeon).", "r²SCAN relaxation, 128 runs (160 atoms): 94 to 841 s each on 16 vCPUs (AMD EPYC, Intel Xeon).", "HSE06 single point, 4 runs (160 atoms): 440 to 697 s each on 16 vCPUs (AMD EPYC, Intel Xeon)."]}